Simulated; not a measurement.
{"formula": "IrP3O9", "space_group": "P-1", "property": "surface energy and band edges", "of": {"face": "(0 0 1)", "termination": "half a plane of Ir, with O at 0.24 Å beneath it as cut"}, "method": {"name": "r²SCAN on a slab, with HSE06 for the band edges that are marked so", "program": "dft", "known_error": "In our tests on ten faces, ionisation energies were on average 0.4 eV off in HSE06 and 0.8 in r²SCAN, and up to 1.1 and 1.7 too low (MgO), and seven faces' affinities 0.3 and 0.4 eV off on average, and up to 0.9 and 1.2; the surface energy is untested."}, "notes": ["The band edges are the crystal's own, and leave out the face's states in the gap.", "The cut leaves half of one plane on each side, and a face that ends in a whole plane can have very different values.", "The cut breaks 8.5 Ir–O (2.04 to 2.05 Å) bonds per nm², for the two new faces together.", "The slab is bare and stoichiometric. A learned potential (PET-OMat) chose its cut and starting positions, from which r²SCAN relaxed it, with its middle held. A reconstruction may have been missed.", "The remaining notes are on the crystal's structure and ground state.", "In our tests on compounds of Rh, Ir, Pd, Pt or Au with oxygen or a halogen, the gap in r²SCAN was typically 30 to 50% narrower than HSE06's, which may itself be too wide.", "With spin–orbit coupling a gap in r²SCAN is usually too narrow, so it needn't be nearer the real one than the gap without."], "caution": "Some of these results are doubtful; see the notes after them.", "values": {"surface_energy_J_per_m2": 1.24, "ionisation_energy_eV": 6.54, "electron_affinity_eV": 3.77, "ionisation_energy_hse06_eV": 6.82, "electron_affinity_hse06_eV": 2.58, "gap_at_face_eV": 0.15, "empty_surface_states_below_conduction_bottom_eV": 2.62, "tensile_surface_stress_averaged_over_directions_N_per_m": -0.3, "outer_atoms_move_out_from_slab_middle_A": {"Ir": -0.47}}, "structure": {"cell": {"a": 5.012, "b": 7.053, "c": 10.382, "alpha": 98.48, "beta": 92.13, "gamma": 92.15}, "sites": [["Ir", "1a", 0, 0, 0], ["Ir", "1g", 0, 0.5, 0.5], ["P", "2i", 0.2363, 0.3076, 0.2303], ["P", "2i", 0.4767, 0.0478, 0.8202], ["P", "2i", 0.4997, 0.3349, 0.6411], ["O", "2i", 0.0858, 0.2925, 0.3505], ["O", "2i", 0.0904, 0.2688, 0.1003], ["O", "2i", 0.1873, 0.0789, 0.8429], ["O", "2i", 0.2042, 0.3538, 0.6254], ["O", "2i", 0.3297, 0.8779, 0.0689], ["O", "2i", 0.3385, 0.6613, 0.4769], ["O", "2i", 0.3807, 0.5133, 0.2387], ["O", "2i", 0.452, 0.8608, 0.3062], ["O", "2i", 0.485, 0.1721, 0.2305]], "relaxed_in": "r²SCAN", "starting_structure": "a calculated one from the Materials Project", "slab": {"atoms": 156, "thickness_A": 30.8, "surface_cell": {"a": 7.05, "b": 10.02, "gamma": 87.8}}}, "ground_state": {"method": "r²SCAN", "program": "dft", "energy_above_hull_meV_per_atom": 0, "magnetic_order": "none"}, "notes_on_the_results": {"notes": ["Relaxing moves O atoms by up to 1.1 Å, so the values are of a face that has rearranged, and may no longer end as it was cut.", "HSE06 changes the step in potential across the face by 0.7 eV, far more than usual, so its band edges are less sure.", "The values leave out spin–orbit coupling, which takes the crystal's gap from 2.77 to 2.62 eV, and can move both band edges.", "Another cut of this face gives 1.21 J/m²."]}, "run_times": {"this_property": ["The learned potential PET-OMat, first guess at the structure, which DFT may not use (26 atoms): 10 s on 4 vCPUs (Intel Xeon).", "The learned potential PET-OMat, screening and relaxations of candidate slabs, 4 runs: from 4.5 min (at most 128 atoms, 1 face) to 16 min (at most 128 atoms, 15 faces) on 16 vCPUs (AMD EPYC), summing to 35 min.", "r²SCAN relaxation in a fixed cell, 13 runs (cell with vacuum): from 23 s (52 atoms, 8 k-points, 6 steps) to 10 min (156 atoms, 9 k-points, 11 steps) on 16 vCPUs, summing to 39 min.", "r²SCAN single point, 19 runs: from 11 s (52 atoms, 45 k-points) to 6.0 min (156 atoms, 48 k-points, cell with vacuum) on 16 vCPUs, summing to 35 min.", "HSE06 single point with band energies (26 atoms, 30 k-points, bands at 6 k-points): 38 s on 16 vCPUs (AMD EPYC).", "r²SCAN single point with band energies, 2 runs (26 atoms, bands at 1 k-point): 7 s (24 k-points) and 8 s (30 k-points) on 4 vCPUs (AMD EPYC).", "r²SCAN single point with band energies, 3 runs (156 atoms, cell with vacuum): from 4.8 min (9 k-points, bands at 14 k-points) to 9.3 min (12 k-points, bands at 17 k-points) on 16 vCPUs, summing to 19 min.", "HSE06 single point, 5 runs (cell with vacuum): from 97 s (52 atoms, 8 k-points) to 6.6 min (104 atoms, 6 k-points) on 16 vCPUs, summing to 17 min.", "Together these used 39 vCPU-hours.", "These runs were for 5 cuts of its faces together."]}}